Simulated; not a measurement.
{"formula": "Zn2In2S5", "space_group": "P6_3mc", "property": "refractive index and optical absorption", "method": {"name": "r²SCAN+rVV10 by independent particles, moved to HSE06's gap, without excitons, local fields, phonons or spin–orbit coupling", "program": "dft", "known_error": "In our tests on 54 crystals with direct gaps over 1.2 eV, it missed the refractive index measured below the gap by 3% on average, while Abbe numbers were about a quarter too high, and absorption near the edge was often only half the measured."}, "caution": "Some of these results are doubtful; see the notes after them.", "structure": {"cell": {"a": 3.864, "c": 30.315}, "sites": [["Zn", "2b", "1/3", "2/3", 0], ["Zn", "2b", "1/3", "2/3", 0.2538], ["In", "2a", 0, 0, 0.3763], ["In", "2b", "1/3", "2/3", 0.6433], ["S", "2b", "1/3", "2/3", 0.1096], ["S", "2b", "1/3", "2/3", 0.3273], ["S", "2b", "1/3", "2/3", 0.5207], ["S", "2b", "1/3", "2/3", 0.7255], ["S", "2b", "1/3", "2/3", 0.919]], "relaxed_in": "r²SCAN+rVV10", "starting_structure": "a calculated one from the Materials Project"}, "values": {"refractive_index_at_long_wavelengths": 2.63, "electronic_permittivity": 6.89, "refractive_index_at_589_nm": 2.87, "refractive_index_at_589_nm_by_polarisation": {"across c": 2.78, "along c": 3.05}, "birefringence_at_long_wavelengths": 0.193, "birefringence_at_589_nm": 0.264, "abbe_number": null, "onset_of_direct_absorption_at_1_per_μm_eV": 0.95, "onset_above_band_gap_eV": 0.08, "onset_of_direct_absorption_at_10_per_μm_eV": 2.3, "direct_absorption_at_589_nm_per_μm": 5.6, "efficiency_of_an_ideal_solar_cell_0.5_μm_thick_by_direct_absorption_percent": 22.3}, "ground_state": {"method": "r²SCAN+rVV10", "program": "dft", "energy_above_hull_meV_per_atom": 85, "magnetic_order": "none"}, "notes_on_the_results": {"notes": ["Every transition is moved up by 0.49 eV, which makes the least direct gap 0.86 eV, as in HSE06. That is also its band gap.", "The transition across r²SCAN+rVV10's least direct gap, at Γ, is weak: its Kane energy 2|p|²/m is 0.75 eV, as a mean over polarisations (1.1 across c and 0.00 along c). That is summed over the 4 transitions within about 0.03 eV of the lowest. The first transition at that point whose mean Kane energy is 1 eV or more lies 0.74 eV higher.", "Some polarisation reaches 1 per μm at 0.90 eV, and each has done so by 1.60 eV. But they don't all reach it at once until 1.88 eV. By axis, it is first reached at 0.90 eV across c and 1.60 eV along c.", "Up to 8 eV, the mean ε₂, smoothed, has 5 peaks, of which the lowest in energy and the most prominent are 0.55 at 1.1 eV, 3.0 at 2.4 eV, 10 at 6.4 eV and 9.4 at 7.3 eV.", "Light of 589 nm lies above the direct gap, so the index there is the real part of a complex one, which we haven't tested and which can change fast with the wavelength. The mean index doesn't rise from 656 nm to 486, where it is 2.84 and 2.55, so it has no Abbe number.", "Sunlight (AM1.5G) offers 52.1 mA/cm² above the band gap of 0.86 eV, of which a film 500 nm thick on a mirror, with no reflection at its front, absorbs 42.2. With only the radiative loss of a perfect absorber with that gap, a film's efficiency would be 22.3%. That is as uncertain as the absorption near the edge.", "The shift exceeds the gap that it corrects, so the strength of the absorption near the edge is uncertain. Local fields would lower the index and the absorption most for light polarised perpendicular to its layers. In our tests on four layered semiconductors, that index less the one within the layers was 0.2 to 0.6 too high, so a large birefringence may be half the real one, and a small one many times too small or of the wrong sign.", "The onsets share the error of HSE06's gap. In our tests on 27 semiconductors to which it gave under 1 eV, HSE06 missed the measured gap by 0.2 eV on average.", "The remaining notes are on the crystal's structure and ground state.", "In r²SCAN+rVV10, a gap as narrow as this crystal's is often half the real one, or less."]}, "run_times": {"this_property": ["HSE06 single point with band energies (18 atoms, 49 k-points, bands at 1 k-point): 41 s on 16 vCPUs (AMD EPYC).", "r²SCAN+rVV10 single point with independent-particle optics, 2 runs (18 atoms, 162 k-points): 78 s (1 k-point for the optics, 23 empty bands) and 21 min (74 empty bands) on 4 vCPUs (AMD EPYC).", "Together these used 1.7 vCPU-hours."]}}